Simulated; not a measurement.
{"formula": "Ni3Pt7Cu2", "space_group": "Fmmm", "property": "relaxed structure and formation energy", "method": {"name": "r²SCAN", "program": "dft", "known_error": "On magnetic metals in our tests, it missed measured formation enthalpies by 0.08 eV per atom and volumes by 2% on average. Its competing phases and elements may have used any of our builds. Put on one zero, their energies agreed within 0.13 meV per atom in nine of ten, but about one magnetic run in fifty ended in another state."}, "notes": ["A learned potential took the relaxation's first steps, and DFT finished it. No distortion of lower symmetry was looked for, except any that an order of spins or orbitals brings, so the crystal may be unstable against one.", "The values with spin–orbit coupling rest on a further run, with no atom moved and the spins started along c. All the others leave it out.", "The hull is built from a list of measured and predicted phases of these elements, in the same method. Most of those were relaxed by a learned potential and then loosely by DFT, which in a few left the potential's cell as it was.", "In our tests the cohesive energies of 22 transition metals missed by 0.4 eV per atom on average, and a compound carries its elements' errors in proportion.", "The states at the Fermi level are averaged over about 0.1 eV.", "A label such as Ni1 counts that element's sites, in the structure's order.", "The formation energy is relative to ferromagnetic fcc Ni, fcc Pt and fcc Cu.", "Our list of phases has no other structure of this formula, so none was compared.", "r²SCAN can give a metal moments that are too large, or that the real one lacks, and can choose the wrong order."], "structure": {"cell": {"a": 5.45, "b": 7.354, "c": 16.383}, "sites": [["Ni", "4a", 0, 0, 0], ["Ni", "8i", 0, 0, 0.3321], ["Pt", "4b", 0, 0, 0.5], ["Pt", "8f", 0.25, 0.25, 0.25], ["Pt", "16j", 0.25, 0.25, 0.086], ["Cu", "8i", 0, 0, 0.1684]], "relaxed_in": "r²SCAN", "before_relaxation": {"source": "a calculated one from the Alexandria database", "space_group": "Fmmm", "cell": {"a": 5.498, "b": 7.441, "c": 16.482}, "sites": [["Ni", "4a", 0, 0, 0], ["Ni", "8i", 0, 0, 0.333], ["Pt", "4b", 0, 0, 0.5], ["Pt", "8f", 0.25, 0.25, 0.25], ["Pt", "16j", 0.25, 0.25, 0.0858], ["Cu", "8i", 0, 0, 0.1686]]}}, "values": {"formation_energy_eV_per_atom": -0.12, "energy_above_hull_meV_per_atom": 26, "cohesive_energy_eV_per_atom": 5.25, "band_gap_eV": 0.0, "states_at_fermi_level_per_eV_per_atom": 0.74, "unenhanced_sommerfeld_coefficient_mJ_per_K2_per_mol_of_atoms": 1.75, "density_g_per_cm3": 16.88, "volume_Å3_per_atom": 13.68, "magnetic_order": "ferromagnetic", "kind_of_order_is_decided_in_this_method": true, "net_moment_μB_per_formula_unit": 4.31, "formation_energy_with_spin_orbit_eV_per_atom": -0.111, "band_gap_with_spin_orbit_eV": 0.0, "states_at_fermi_level_with_spin_orbit_per_eV_per_atom": 0.8, "dimensions_of_bonding": 3, "is_polar": false, "nearest_neighbours_Å": {"Ni–Pt": 2.65, "Pt–Cu": 2.65, "Pt–Pt": 2.69}, "neighbours": {"Ni1": "10 Pt (8 at 2.69 and 2 at 2.73 Å) and 2 Cu at 2.76 Å [cuboctahedron]", "Ni2": "9 Pt (8 at 2.65 and 1 at 2.75 Å) and 3 Cu (1 at 2.68 and 2 at 2.73 Å) [cuboctahedron]", "Pt1": "8 Pt at 2.69 Å and 4 Ni (2 at 2.73 and 2 at 2.75 Å) [cuboctahedron]", "Pt2": "4 Cu at 2.65 Å, 4 Ni at 2.65 Å and 4 Pt (2 at 2.69 and 2 at 2.73 Å) [cuboctahedron]", "Pt3": "4 Ni (2 at 2.65 and 2 at 2.69 Å), 2 Cu at 2.66 Å and 6 Pt (3 at 2.69, 2 at 2.73 and 1 at 2.82 Å) [cuboctahedron]", "Cu": "8 Pt (4 at 2.65 and 4 at 2.66 Å) and 4 Ni (1 at 2.68, 2 at 2.73 and 1 at 2.76 Å) [cuboctahedron]"}, "shortest_distances_of_other_pairs_Å": {"Cu–Cu": 3.82, "Ni–Ni": 3.83}, "lowest_mixture_of_other_formulas": [{"formula": "NiPt2", "space_group": "I4/mmm", "share_of_atoms": 0.5, "formation_energy_eV_per_atom": -0.125, "structure_is_from": "Alexandria"}, {"formula": "PtCu", "space_group": "R-3m", "share_of_atoms": 0.333, "formation_energy_eV_per_atom": -0.184, "structure_is_from": "the Materials Project"}, {"formula": "NiPt", "space_group": "P4/mmm", "share_of_atoms": 0.167, "formation_energy_eV_per_atom": -0.132, "structure_is_from": "the Materials Project"}], "energy_above_that_mixture_meV_per_atom": 26}, "run_times": {"relaxation_and_ground_state": ["The learned potential PET-OMat, first guess at the structure, which DFT may not use (12 atoms): 8 s on 4 vCPUs (AMD EPYC).", "r²SCAN single point, 5 runs (12 atoms): from 23 s (48 k-points, spin-polarised) to 75 s (252 k-points, spin-polarised, light settings) on 4 vCPUs (Intel Xeon), summing to 3.5 min.", "r²SCAN single point, 15 runs (spin-polarised): from 7 s (12 atoms, 288 k-points, light settings) to 7.8 min (48 atoms, 162 k-points) on 16 vCPUs, summing to 18 min.", "r²SCAN relaxation, 5 runs (spin-polarised): from 13 s (12 atoms, 256 k-points, 5 steps) to 4.6 min (48 atoms, 162 k-points, 4 steps) on 16 vCPUs, summing to 11 min.", "r²SCAN single point with band energies (12 atoms, 504 k-points, bands at 229 k-points, spin-polarised): 24 s on 16 vCPUs (AMD EPYC).", "r²SCAN single point with density of states (12 atoms, 135 k-points, 1,080-point k-mesh for the density of states, spin-polarised): 33 s on 16 vCPUs (Intel Xeon).", "r²SCAN+SOC single point with density of states (12 atoms, 135 k-points, 1,080-point k-mesh for the density of states): 2.3 min on 16 vCPUs (Intel Xeon).", "Together these used 8.7 vCPU-hours."]}}